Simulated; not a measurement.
{"material": "amorphous SiO₂/largely crystalline HfO₂ with an oxide layer of 50% Ga and 50% Sn, at 3.6×10¹⁴ cations/cm²", "family": "thinner and thicker dipole layers between amorphous silica and largely crystalline hafnia", "design": {"dopant": "Sn", "codopant": "Ga", "share": 50, "cations": 4}, "added_cations_1e14_per_cm2": {"Ga": 1.81, "Sn": 1.81}, "method": "Learned potentials made this structure. NEP89 quenched the two films, and PET-MAD relaxed them, and then, with every mass set to 25 u, melted the middle of the stack at 5000 K, held it at 3200 K for 4.5 ps, cooled it to 1400 K in 9 ps and then to 100 K, and relaxed it. r²SCAN at 500 eV (PAW, Γ point, dipole correction) then relaxed it for up to 12 steps, towards 0.12 eV/Å. Atoms tagged 0 stayed where the potentials put them, and those tagged 2 moved as one body. The undoped stacks' and crystalline oxides' values were calculated beforehand in the DFT code, with the same PAW files. A threshold shift is the vacuum step of a blank, which is the same stack with a layer of HfO₂, less this stack's. The blank's layer has as many cations as this one. What HSE06 adds to the blank is taken from a blank with eight. No cell was tested for whether bonds still join the silica to the hafnia.", "check_against_measurements": "At this dose the method failed its check. With La, Al and Y, mean shifts from the blank were 0.165 V off, where predicting no shift gives 0.166, though the three came out in the measured order. From the stack with no layer, which wasn't the check's zero, they were 0.05 V off. The measured values were interpolated or scaled from other doses, and the other elements and quantities are unchecked at this one. No measured shift was compared for Ga. No measured shift was compared for Sn.", "limits": "There is no silicon channel, gate metal or fixed charge, and the layer was put at the interface by hand. The potentials have no explicit long-range electrostatics. PET-MAD's energies favour large dipoles more than r²SCAN's do, so it probably exaggerates differences between layers. The slab's free faces can set its gap. The melt's height is fixed by an assumed volume for each oxide, which the added thickness mostly repeats.", "note": "This is one small glass. Its step scatters from glass to glass by 0.6 to 1.2 V, depending on the layer, so only the mean of many is a prediction. A state's shares are as the DFT code divides it among the atoms, and another division would give other shares.", "zero_of_the_shifts": "The blank only adds HfO₂ to HfO₂, which should shift nothing, yet its vacuum step lies 0.21 ± 0.05 V from that of the stack with no layer, for an unknown cause. So the zero of these shifts is unsure by about that much, and those from the blank were mostly more negative than the measured ones.", "threshold_shift_of_all_cells_V": {"mean": 0.028, "standard_error": 0.079, "cells": 119, "mean_from_the_stack_with_no_layer": 0.277}, "r2SCAN": {"vacuum_step_hafnia_less_silica_eV": -2.267, "slab_gap_eV": 3.586, "highest_filled_state_shares": {"O": 0.96, "Si": 0.03, "Hf": 0.0, "Sn": 0.0, "Ga": 0.01}, "lowest_empty_state_shares": {"O": 0.53, "Si": 0.05, "Hf": 0.09, "Sn": 0.32, "Ga": 0.01}, "threshold_shift_V": 0.896, "largest_force_left_eV_per_angstrom": 0.071, "dopants": {"Ga": {"effective_coordination_number": 3.7, "oxygen_bond_angstrom": 1.82, "share_of_its_oxygens_on_Si": 0.62, "share_of_its_oxygens_on_Hf": 0.62}, "Sn": {"effective_coordination_number": 4.63, "oxygen_bond_angstrom": 2.013, "share_of_its_oxygens_on_Si": 0.89, "share_of_its_oxygens_on_Hf": 0.22}}, "Si_O_Si_bridges": 39, "oxygens_on_one_Si": 18, "O_O_bonds": 0}, "structure_from_the_learned_potentials": {"cell_angstrom": [10.5, 10.5, 28.0], "elements": "O O O O O O O O O Si O O Si Si O Si Si Si O O O O O O O Si O O O O O Si O O O O O O O O O O Si Si Si O Si O O O Si O O O Si Si O O Si Si Si O Si O Si Si O O Si O Si Si O Hf O O O O O O O Hf Hf O O O Hf Hf O Hf O O O Hf Hf O Hf O O O Hf O O O O O O Hf O O O O Hf O O Hf O Hf Hf O O O O Hf O Hf O O O O O Hf O Hf Hf O Hf Hf O Hf O Hf O O Sn Ga O O O Ga O O O Sn O", "tags": "10010001001010111010110111011000110111100011001000000010111011111011000022212112122111212112221111111212121121222111112212211211122222122122212211111111111", "positions_angstrom": [[8.607, 0.462, 11.758], [7.977, 2.748, 7.052], [0.426, 9.484, 7.634], [1.986, 10.135, 10.37], [2.584, 2.646, 5.924], [4.185, 0.449, 6.385], [9.515, 9.741, 5.447], [1.596, 5.767, 10.016], [2.039, 4.202, 7.95], [7.746, 1.691, 8.247], [0.307, 9.82, 12.328], [6.371, 1.012, 7.79], [2.659, 0.951, 9.654], [0.568, 9.525, 6.008], [6.313, 3.916, 13.516], [5.278, 5.037, 9.916], [1.546, 6.216, 11.562], [9.56, 9.828, 8.422], [6.665, 10.278, 10.323], [1.297, 8.131, 5.51], [8.525, 6.205, 10.284], [4.24, 0.61, 9.861], [8.597, 4.931, 5.81], [8.79, 8.219, 12.064], [7.564, 2.116, 9.84], [0.094, 2.891, 13.904], [0.085, 3.268, 6.422], [8.148, 5.966, 12.928], [0.0, 6.121, 11.991], [8.351, 9.051, 7.666], [9.152, 0.88, 8.252], [5.559, 10.349, 7.043], [6.338, 7.757, 13.282], [1.883, 7.809, 11.623], [2.138, 6.81, 7.686], [2.238, 2.286, 10.44], [9.701, 9.351, 9.941], [4.057, 2.456, 13.307], [2.333, 5.059, 12.369], [9.245, 4.48, 8.394], [2.243, 1.184, 8.076], [7.773, 6.522, 7.761], [10.465, 8.171, 15.762], [5.278, 7.439, 11.946], [9.147, 3.828, 6.886], [1.614, 5.299, 5.627], [5.664, 2.446, 13.524], [8.038, 7.598, 5.424], [1.598, 0.23, 5.674], [6.657, 4.666, 9.021], [1.607, 3.85, 6.432], [4.051, 5.562, 8.944], [10.165, 6.702, 6.79], [6.602, 9.758, 5.903], [7.26, 1.086, 11.08], [1.216, 6.734, 6.351], [1.407, 2.226, 13.162], [9.225, 5.878, 17.972], [5.204, 9.8, 9.838], [2.69, 1.112, 6.507], [9.018, 6.627, 11.739], [5.737, 6.243, 10.951], [9.429, 9.617, 11.507], [2.688, 10.019, 13.067], [1.817, 9.407, 11.814], [8.066, 5.465, 8.942], [4.699, 3.807, 10.77], [5.05, 6.004, 15.329], [8.619, 6.443, 6.388], [5.19, 9.317, 8.275], [2.451, 5.576, 8.698], [8.099, 9.102, 6.054], [5.487, 3.944, 20.758], [4.017, 7.444, 22.146], [2.721, 2.197, 22.52], [9.507, 3.577, 17.009], [5.164, 9.194, 22.571], [6.845, 3.958, 16.918], [4.764, 9.032, 15.41], [8.016, 3.945, 20.568], [7.064, 0.31, 16.913], [6.603, 5.694, 21.049], [1.353, 2.197, 21.046], [1.931, 2.199, 18.763], [6.805, 5.686, 18.898], [4.455, 3.58, 17.498], [1.354, 9.196, 21.043], [10.327, 5.325, 16.203], [10.415, 2.194, 22.572], [2.792, 0.258, 18.332], [0.041, 1.7, 15.1], [2.722, 9.198, 22.518], [2.72, 5.7, 22.519], [4.017, 0.444, 22.148], [8.141, 4.1, 18.421], [9.896, 1.304, 18.222], [2.796, 4.187, 18.436], [4.849, 8.654, 10.926], [0.375, 4.302, 14.609], [0.691, 9.446, 15.231], [5.564, 9.359, 17.142], [2.767, 7.446, 20.561], [1.516, 9.273, 18.931], [5.162, 5.693, 22.571], [9.3, 9.061, 18.673], [7.971, 5.697, 22.525], [7.113, 2.217, 18.831], [5.913, 2.117, 16.971], [0.237, 3.946, 20.759], [6.634, 7.432, 16.838], [0.238, 7.446, 20.758], [10.415, 9.196, 22.571], [9.268, 7.445, 22.151], [8.272, 5.341, 15.34], [9.174, 3.017, 13.169], [5.512, 5.516, 17.112], [2.115, 0.87, 16.446], [7.896, 7.154, 14.702], [4.016, 3.943, 22.149], [8.017, 0.445, 20.566], [1.496, 5.709, 19.019], [7.973, 2.197, 22.526], [8.018, 7.444, 20.567], [8.302, 0.24, 18.524], [1.489, 4.135, 16.945], [6.604, 2.196, 21.051], [3.782, 8.863, 18.013], [6.708, 9.125, 18.93], [4.654, 0.722, 17.786], [2.767, 0.446, 20.562], [5.489, 0.446, 20.759], [9.27, 0.444, 22.15], [0.238, 0.445, 20.755], [1.352, 5.697, 21.045], [2.313, 7.472, 18.4], [5.164, 2.194, 22.576], [6.605, 9.195, 21.048], [0.569, 2.259, 17.042], [5.491, 7.444, 20.758], [9.267, 3.945, 22.152], [7.972, 9.198, 22.524], [8.124, 7.546, 18.36], [2.764, 3.946, 20.564], [10.414, 5.696, 22.573], [3.082, 3.316, 11.865], [8.025, 4.288, 13.738], [10.074, 6.986, 14.692], [6.356, 1.597, 12.3], [8.874, 8.325, 16.224], [4.687, 7.539, 14.447], [3.808, 6.042, 18.064], [5.848, 1.853, 15.032], [3.983, 7.142, 12.853], [1.638, 0.49, 14.438], [0.91, 7.262, 16.799]]}, "structure_after_r2SCAN": {"cell_angstrom": [10.5, 10.5, 28.0], "elements": "O O O O O O O O O Si O O Si Si O Si Si Si O O O O O O O Si O O O O O Si O O O O O O O O O O Si Si Si O Si O O O Si O O O Si Si O O Si Si Si O Si O Si Si O O Si O Si Si O Hf O O O O O O O Hf Hf O O O Hf Hf O Hf O O O Hf Hf O Hf O O O Hf O O O O O O Hf O O O O Hf O O Hf O Hf Hf O O O O Hf O Hf O O O O O Hf O Hf Hf O Hf Hf O Hf O Hf O O Sn Ga O O O Ga O O O Sn O", "tags": "10010001001010111010110111011000110111100011001000000010111011111011000022212112122111212112221111111212121121222111112212211211122222122122212211111111111", "positions_angstrom": [[8.556, 0.464, 11.781], [7.977, 2.748, 7.052], [0.426, 9.484, 7.634], [1.984, 10.123, 10.297], [2.584, 2.646, 5.924], [4.185, 0.449, 6.385], [9.515, 9.741, 5.447], [1.599, 5.721, 10.024], [2.039, 4.202, 7.95], [7.746, 1.691, 8.247], [0.298, 9.898, 12.282], [6.371, 1.012, 7.79], [2.663, 0.96, 9.633], [0.568, 9.525, 6.008], [6.154, 3.9, 13.457], [5.28, 5.046, 9.893], [1.474, 6.203, 11.552], [9.56, 9.828, 8.422], [6.682, 10.278, 10.278], [1.297, 8.131, 5.51], [8.526, 6.293, 10.222], [4.246, 0.646, 9.852], [8.597, 4.931, 5.81], [8.777, 8.239, 12.089], [7.57, 2.133, 9.832], [-0.103, 2.849, 13.68], [0.085, 3.268, 6.422], [7.995, 5.965, 12.789], [-0.075, 6.082, 11.959], [8.351, 9.051, 7.666], [9.152, 0.88, 8.252], [5.559, 10.349, 7.043], [6.186, 7.735, 13.236], [1.735, 7.812, 11.566], [2.138, 6.81, 7.686], [2.204, 2.294, 10.39], [9.686, 9.355, 9.949], [3.93, 2.411, 13.194], [2.217, 5.045, 12.405], [9.245, 4.48, 8.394], [2.243, 1.184, 8.076], [7.773, 6.522, 7.761], [10.322, 8.13, 15.586], [5.221, 7.441, 11.847], [9.147, 3.828, 6.886], [1.614, 5.299, 5.627], [5.532, 2.419, 13.404], [8.038, 7.598, 5.424], [1.598, 0.23, 5.674], [6.657, 4.666, 9.021], [1.607, 3.85, 6.432], [4.051, 5.562, 8.944], [10.165, 6.702, 6.79], [6.602, 9.758, 5.903], [7.242, 1.094, 11.048], [1.216, 6.734, 6.351], [1.255, 2.215, 13.004], [9.012, 5.832, 17.778], [5.204, 9.834, 9.815], [2.69, 1.112, 6.507], [8.968, 6.646, 11.704], [5.762, 6.283, 10.869], [9.394, 9.637, 11.502], [2.664, 9.998, 12.977], [1.79, 9.403, 11.729], [8.066, 5.465, 8.942], [4.674, 3.849, 10.779], [4.568, 5.914, 15.194], [8.619, 6.443, 6.388], [5.19, 9.317, 8.275], [2.451, 5.576, 8.698], [8.099, 9.102, 6.054], [5.235, 3.875, 20.514], [3.765, 7.376, 21.901], [2.47, 2.129, 22.276], [9.32, 3.534, 16.846], [4.912, 9.125, 22.327], [6.637, 3.891, 16.677], [4.448, 8.966, 15.226], [7.765, 3.877, 20.324], [6.842, 0.23, 16.704], [6.352, 5.625, 20.805], [1.101, 2.128, 20.801], [1.674, 2.134, 18.536], [6.566, 5.647, 18.649], [4.246, 3.512, 17.285], [1.102, 9.127, 20.799], [10.16, 5.289, 16.027], [10.163, 2.125, 22.328], [2.547, 0.189, 18.093], [-0.204, 1.632, 14.853], [2.471, 9.13, 22.274], [2.469, 5.631, 22.275], [3.765, 0.375, 21.904], [7.91, 4.062, 18.179], [9.694, 1.169, 17.913], [2.573, 4.117, 18.208], [4.818, 8.702, 10.897], [0.132, 4.238, 14.44], [0.564, 9.389, 15.044], [5.323, 9.314, 16.908], [2.515, 7.377, 20.317], [1.286, 9.193, 18.69], [4.91, 5.625, 22.326], [9.051, 8.99, 18.556], [7.72, 5.628, 22.28], [6.903, 2.152, 18.604], [5.7, 2.049, 16.786], [-0.015, 3.878, 20.515], [6.461, 7.357, 16.498], [-0.014, 7.378, 20.514], [10.164, 9.127, 22.327], [9.016, 7.377, 21.907], [8.103, 5.316, 15.184], [9.005, 3.028, 12.9], [5.26, 5.414, 16.882], [1.926, 0.854, 16.209], [7.741, 7.152, 14.584], [3.764, 3.874, 21.905], [7.765, 0.377, 20.322], [1.262, 5.637, 18.776], [7.722, 2.129, 22.281], [7.767, 7.376, 20.322], [8.093, 0.167, 18.292], [1.308, 4.068, 16.706], [6.353, 2.127, 20.806], [3.57, 8.812, 17.823], [6.452, 9.015, 18.676], [4.416, 0.657, 17.559], [2.515, 0.377, 20.318], [5.237, 0.377, 20.514], [9.018, 0.376, 21.905], [-0.014, 0.377, 20.51], [1.1, 5.628, 20.801], [2.136, 7.397, 18.189], [4.912, 2.126, 22.331], [6.353, 9.126, 20.804], [0.353, 2.205, 16.785], [5.239, 7.376, 20.513], [9.015, 3.876, 21.908], [7.721, 9.129, 22.279], [7.901, 7.487, 18.128], [2.513, 3.877, 20.32], [10.162, 5.627, 22.329], [3.006, 3.365, 11.793], [7.879, 4.28, 13.569], [9.904, 6.952, 14.532], [6.267, 1.592, 12.205], [8.746, 8.323, 16.085], [4.435, 7.459, 14.291], [3.623, 5.951, 17.938], [5.698, 1.751, 14.87], [3.878, 7.067, 12.637], [1.444, 0.456, 14.209], [0.763, 7.196, 16.594]]}, "run_times": ["melt and quench of 2 cells with the learned potential PET-MAD, 64 runs (155 atoms): 1,915 to 4,981 s each on 4 vCPUs (AMD EPYC, Intel Xeon).", "r²SCAN relaxation, 128 runs (155 atoms): 108 to 999 s each on 16 vCPUs (AMD EPYC, Intel Xeon).", "HSE06 single point, 4 runs (155 atoms): 549 to 798 s each on 16 vCPUs (AMD EPYC, Intel Xeon)."]}